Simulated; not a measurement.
{"material": "amorphous SiO₂/largely crystalline HfO₂ with an oxide layer of 75% Ti and 25% Ce", "family": "dipole layers between amorphous silica and largely crystalline hafnia", "design": {"dopant": "Ti", "codopant": "Ce", "share": 25}, "added_cations_1e14_per_cm2": {"Ce": 1.81, "Ti": 5.44}, "method": "Learned potentials made this structure. NEP89 quenched the two films, and PET-MAD relaxed them, and then, with every mass set to 25 u, melted the middle of the stack at 5000 K, held it at 3200 K for 4.5 ps, cooled it to 1400 K in 9 ps and then to 100 K, and relaxed it. r²SCAN at 500 eV (PAW, Γ point, dipole correction) then relaxed it for up to 12 steps, towards 0.12 eV/Å. Atoms tagged 0 stayed where the potentials put them, and those tagged 2 moved as one body. The undoped stacks' and crystalline oxides' values were calculated beforehand in the DFT code, with the same PAW files. A threshold shift is the vacuum step of a blank, which is the same stack with a layer of HfO₂, less this stack's.", "check_against_measurements": "This method missed its check: for six elements, differences between mean shifts were 0.32 V off, where 0.25 was allowed and predicting no change gives 0.44. That supports a large change's direction, and not its size. The other quantities are unchecked. No measured shift was compared for Ce. Measured with Ti alone, in other stacks: about +0.25 V for 1 nm of its oxide (Maeng et al., Applied Physics Letters 96, 082905, 2010).", "limits": "There is no silicon channel, gate metal or fixed charge, and the layer was put at the interface by hand. The potentials have no explicit long-range electrostatics. PET-MAD's energies favour large dipoles more than r²SCAN's do, so it probably exaggerates differences between layers. The slab's free faces can set its gap. The melt's height is fixed by an assumed volume for each oxide, which the added thickness mostly repeats.", "note": "This is one small glass. Its step scatters from glass to glass by 0.6 to 1.2 V, depending on the layer, so only the mean of many is a prediction. A state's shares are as the DFT code divides it among the atoms, and another division would give other shares.", "zero_of_the_shifts": "The blank only adds HfO₂ to HfO₂, which should shift nothing, yet its vacuum step lies 0.26 ± 0.05 V from that of the stack with no layer, for an unknown cause. So the zero of these shifts is unsure by about that much, and those from the blank were mostly more negative than the measured ones.", "threshold_shift_of_all_cells_V": {"mean": -0.278, "standard_error": 0.061, "cells": 122, "mean_from_the_stack_with_no_layer": -0.015}, "r2SCAN": {"vacuum_step_hafnia_less_silica_eV": -0.603, "slab_gap_eV": 0.978, "highest_filled_state_shares": {"O": 0.94, "Si": 0.0, "Hf": 0.05, "Ti": 0.0, "Ce": 0.01}, "lowest_empty_state_shares": {"O": 0.04, "Si": 0.0, "Hf": 0.0, "Ti": 0.0, "Ce": 0.96}, "threshold_shift_V": -1.219, "largest_force_left_eV_per_angstrom": 0.074, "dopants": {"Ce": {"effective_coordination_number": 4.33, "oxygen_bond_angstrom": 2.19, "share_of_its_oxygens_on_Si": 0.5, "share_of_its_oxygens_on_Hf": 0.5}, "Ti": {"effective_coordination_number": 3.93, "oxygen_bond_angstrom": 1.845, "share_of_its_oxygens_on_Si": 0.3, "share_of_its_oxygens_on_Hf": 0.65}}, "Si_O_Si_bridges": 42, "oxygens_on_one_Si": 12, "O_O_bonds": 0}, "structure_from_the_learned_potentials": {"cell_angstrom": [10.5, 10.5, 29.0], "elements": "O O Si O O O O O O Si Si Si Si O O Si O Si O O O Si Si O O Si O O Si O O O O Si O Si Si O O Si O O O O O O O O Si O O O Si O O O O Si Si Si Si O Si Si O O O O O Si O O Hf O O Hf O Hf Hf O O O Hf Hf O O Hf O Hf O Hf O O O Hf O Hf O O O O O Hf O O O O O O O O O O O O O O O O Hf O O Hf Hf O O O Hf O O Hf Hf O O O Hf O O Hf Hf O Hf Hf Hf O Ti Ti O O O O O O O O Ti Ce O Ti Ti O O Ti Ce O O O O", "tags": "110010010100100011101110111010101001111001101001011001010110000100111010212121212121211122222212111112212222111211112111111211222211222212212122111111111111111111111111", "positions_angstrom": [[9.48, 5.018, 14.33], [4.351, 8.326, 9.928], [0.344, 5.976, 6.24], [9.718, 9.804, 5.429], [5.366, 1.942, 10.141], [4.152, 6.838, 7.927], [7.251, 0.693, 5.313], [9.256, 4.226, 10.851], [0.529, 8.757, 7.547], [5.994, 0.704, 10.933], [0.458, 9.596, 8.919], [3.5, 6.407, 6.5], [6.928, 8.489, 13.007], [6.832, 5.11, 6.79], [0.654, 3.058, 7.972], [5.507, 4.121, 6.659], [6.858, 10.392, 9.804], [9.319, 8.413, 11.178], [9.063, 6.845, 10.984], [6.113, 8.684, 7.933], [2.926, 2.188, 8.986], [4.351, 2.94, 9.394], [8.243, 5.494, 10.675], [4.323, 5.068, 6.043], [4.739, 6.93, 14.955], [1.54, 9.308, 11.713], [5.4, 3.281, 12.921], [5.189, 3.599, 8.167], [1.292, 2.058, 9.037], [5.562, 2.706, 5.787], [6.988, 5.306, 11.632], [8.28, 10.356, 7.516], [9.98, 2.609, 15.568], [6.818, 10.139, 8.199], [4.544, 0.043, 5.397], [1.909, 5.121, 13.372], [4.022, 3.638, 12.174], [4.732, 10.334, 11.481], [9.606, 9.169, 9.764], [5.759, 1.071, 5.95], [3.595, 9.379, 7.547], [5.597, 7.944, 12.19], [7.788, 5.576, 9.137], [9.48, 6.137, 7.17], [1.072, 4.819, 11.985], [8.721, 3.647, 7.52], [3.735, 7.748, 5.538], [1.611, 9.369, 10.073], [0.486, 8.895, 5.913], [0.765, 2.538, 10.514], [7.513, 7.879, 16.275], [1.92, 6.02, 6.718], [4.563, 8.34, 8.351], [10.24, 2.764, 12.906], [1.916, 9.595, 5.468], [4.029, 4.011, 10.585], [0.292, 7.362, 5.344], [4.394, 8.763, 11.464], [9.379, 3.413, 14.258], [8.717, 0.44, 6.045], [3.476, 9.358, 5.919], [0.119, 4.393, 5.761], [10.071, 3.192, 6.756], [0.083, 3.632, 11.493], [9.642, 1.796, 6.043], [0.574, 0.648, 8.543], [2.927, 8.554, 12.159], [3.504, 5.005, 12.954], [6.824, 1.064, 12.27], [8.234, 5.179, 7.657], [8.07, 9.075, 11.99], [5.866, 0.78, 7.546], [6.66, 5.936, 22.16], [9.181, 8.379, 19.096], [4.911, 7.05, 21.869], [5.632, 8.522, 15.868], [6.658, 4.563, 23.632], [4.836, 3.174, 19.607], [1.412, 3.273, 23.26], [8.08, 5.17, 18.215], [3.162, 4.564, 23.631], [4.678, 1.643, 18.279], [8.411, 8.523, 23.256], [5.148, 10.229, 19.207], [1.413, 9.778, 21.674], [5.021, 9.974, 17.179], [8.617, 3.896, 19.541], [0.124, 3.122, 19.389], [3.159, 5.936, 22.158], [3.16, 9.813, 23.632], [10.161, 0.69, 22.156], [10.16, 4.566, 23.633], [3.161, 2.123, 23.687], [6.661, 7.372, 23.685], [2.207, 8.677, 19.968], [1.412, 4.527, 21.677], [1.359, 4.879, 19.44], [7.803, 3.18, 13.944], [1.246, 7.313, 18.939], [1.929, 1.735, 17.379], [8.372, 1.935, 18.243], [8.409, 4.528, 21.678], [8.411, 3.272, 23.26], [6.516, 6.468, 19.981], [10.161, 2.124, 23.684], [3.16, 7.372, 23.683], [4.911, 1.801, 21.87], [10.161, 7.375, 23.684], [6.726, 3.386, 19.955], [9.664, 6.859, 17.002], [9.441, 10.258, 17.36], [8.409, 9.777, 21.672], [6.375, 9.439, 14.182], [1.608, 6.551, 14.041], [0.814, 8.463, 15.724], [5.066, 1.488, 14.981], [8.41, 7.052, 21.869], [10.085, 5.508, 20.097], [2.844, 6.726, 16.637], [0.189, 8.521, 17.712], [3.134, 6.027, 20.098], [1.276, 4.533, 17.418], [8.427, 10.307, 19.362], [6.66, 0.687, 22.16], [0.174, 8.49, 12.105], [2.717, 3.176, 19.752], [10.16, 9.816, 23.626], [1.412, 8.523, 23.256], [4.91, 9.774, 21.675], [1.412, 1.804, 21.869], [7.742, 7.148, 18.184], [1.469, 1.555, 19.339], [4.912, 4.525, 21.675], [6.661, 2.122, 23.686], [6.661, 9.814, 23.631], [4.911, 8.52, 23.259], [2.231, 1.368, 14.959], [8.41, 1.803, 21.869], [3.16, 0.687, 22.16], [3.805, 0.931, 16.354], [1.41, 7.052, 21.868], [4.473, 5.417, 16.517], [10.16, 5.938, 22.16], [4.912, 3.272, 23.258], [6.823, 9.074, 18.814], [1.757, 3.302, 16.263], [1.629, 1.797, 13.4], [3.498, 9.36, 15.423], [2.947, 2.45, 12.392], [7.674, 1.06, 15.392], [3.528, 3.598, 16.221], [4.7, 4.825, 18.482], [6.083, 4.72, 15.579], [5.492, 7.007, 17.584], [1.557, 3.858, 14.355], [4.853, 6.614, 19.353], [9.558, 7.073, 14.991], [6.679, 0.683, 20.096], [2.542, 7.79, 15.281], [8.914, 1.363, 16.645], [1.392, 0.221, 12.48], [3.157, 0.38, 20.1], [6.565, 1.684, 14.001], [6.337, 5.244, 13.654], [7.648, 7.182, 13.667], [10.209, 0.594, 20.078], [4.103, 8.411, 19.43], [1.499, 9.851, 18.561]]}, "structure_after_r2SCAN": {"cell_angstrom": [10.5, 10.5, 29.0], "elements": "O O Si O O O O O O Si Si Si Si O O Si O Si O O O Si Si O O Si O O Si O O O O Si O Si Si O O Si O O O O O O O O Si O O O Si O O O O Si Si Si Si O Si Si O O O O O Si O O Hf O O Hf O Hf Hf O O O Hf Hf O O Hf O Hf O Hf O O O Hf O Hf O O O O O Hf O O O O O O O O O O O O O O O O Hf O O Hf Hf O O O Hf O O Hf Hf O O O Hf O O Hf Hf O Hf Hf Hf O Ti Ti O O O O O O O O Ti Ce O Ti Ti O O Ti Ce O O O O", "tags": "110010010100100011101110111010101001111001101001011001010110000100111010212121212121211122222212111112212222111211112111111211222211222212212122111111111111111111111111", "positions_angstrom": [[9.598, 5.01, 14.241], [4.358, 8.363, 9.922], [0.344, 5.976, 6.24], [9.718, 9.804, 5.429], [5.363, 1.881, 10.118], [4.152, 6.838, 7.927], [7.251, 0.693, 5.313], [9.352, 4.209, 10.736], [0.529, 8.757, 7.547], [6.052, 0.685, 10.928], [0.458, 9.596, 8.919], [3.5, 6.407, 6.5], [6.995, 8.415, 12.936], [6.832, 5.11, 6.79], [0.654, 3.058, 7.972], [5.507, 4.121, 6.659], [6.888, 10.364, 9.795], [9.373, 8.379, 11.148], [9.166, 6.806, 10.947], [6.113, 8.684, 7.933], [2.956, 2.153, 8.918], [4.368, 2.895, 9.369], [8.323, 5.469, 10.633], [4.323, 5.068, 6.043], [4.882, 6.876, 14.848], [1.586, 9.286, 11.68], [5.514, 3.246, 12.846], [5.189, 3.599, 8.167], [1.326, 2.042, 9.003], [5.562, 2.706, 5.787], [7.08, 5.24, 11.584], [8.28, 10.356, 7.516], [10.107, 2.596, 15.469], [6.818, 10.139, 8.199], [4.544, 0.043, 5.397], [2.006, 5.072, 13.276], [4.126, 3.584, 12.12], [4.833, 10.302, 11.549], [9.62, 9.157, 9.748], [5.759, 1.071, 5.95], [3.595, 9.379, 7.547], [5.653, 7.874, 12.138], [7.804, 5.605, 9.122], [9.48, 6.137, 7.17], [1.159, 4.793, 11.895], [8.721, 3.647, 7.52], [3.735, 7.748, 5.538], [1.632, 9.337, 10.042], [0.486, 8.895, 5.913], [0.849, 2.5, 10.49], [7.687, 7.838, 16.131], [1.92, 6.02, 6.718], [4.563, 8.34, 8.351], [10.305, 2.757, 12.83], [1.916, 9.595, 5.468], [4.068, 3.981, 10.542], [0.292, 7.362, 5.344], [4.451, 8.745, 11.469], [9.48, 3.404, 14.183], [8.717, 0.44, 6.045], [3.476, 9.358, 5.919], [0.119, 4.393, 5.761], [10.071, 3.192, 6.756], [0.154, 3.612, 11.426], [9.642, 1.796, 6.043], [0.574, 0.648, 8.543], [2.974, 8.543, 12.15], [3.603, 4.952, 12.894], [6.962, 1.068, 12.197], [8.234, 5.179, 7.657], [8.115, 9.035, 11.927], [5.866, 0.78, 7.546], [6.868, 5.923, 22.001], [9.38, 8.356, 18.93], [5.12, 7.037, 21.71], [5.766, 8.468, 15.798], [6.867, 4.55, 23.473], [5.04, 3.149, 19.484], [1.621, 3.26, 23.101], [8.278, 5.146, 18.062], [3.37, 4.551, 23.472], [4.871, 1.629, 18.144], [8.62, 8.51, 23.097], [5.342, 10.214, 19.078], [1.622, 9.765, 21.514], [5.176, 9.945, 17.063], [8.812, 3.875, 19.389], [0.32, 3.098, 19.232], [3.368, 5.923, 21.999], [3.369, 9.8, 23.473], [10.37, 0.677, 21.997], [10.369, 4.553, 23.474], [3.37, 2.11, 23.528], [6.87, 7.36, 23.526], [2.41, 8.646, 19.818], [1.621, 4.514, 21.517], [1.553, 4.857, 19.3], [7.904, 3.18, 13.891], [1.438, 7.298, 18.787], [2.121, 1.728, 17.259], [8.549, 1.899, 18.121], [8.618, 4.515, 21.518], [8.62, 3.259, 23.101], [6.729, 6.455, 19.833], [10.37, 2.112, 23.525], [3.369, 7.359, 23.524], [5.12, 1.788, 21.711], [10.37, 7.363, 23.525], [6.931, 3.364, 19.808], [9.838, 6.848, 16.838], [9.64, 10.229, 17.201], [8.618, 9.764, 21.513], [6.479, 9.376, 14.109], [1.704, 6.494, 13.946], [0.972, 8.434, 15.56], [5.2, 1.45, 14.891], [8.619, 7.039, 21.71], [10.286, 5.499, 19.936], [2.997, 6.716, 16.529], [0.396, 8.503, 17.561], [3.328, 6.031, 19.942], [1.438, 4.537, 17.273], [8.622, 10.279, 19.224], [6.869, 0.674, 22.0], [0.221, 8.466, 12.088], [2.916, 3.161, 19.602], [10.369, 9.803, 23.467], [1.621, 8.51, 23.097], [5.119, 9.761, 21.516], [1.621, 1.791, 21.71], [7.936, 7.125, 18.048], [1.657, 1.54, 19.216], [5.12, 4.512, 21.515], [6.87, 2.11, 23.527], [6.87, 9.801, 23.472], [5.12, 8.507, 23.099], [2.362, 1.314, 14.863], [8.619, 1.791, 21.709], [3.369, 0.674, 22.001], [3.948, 0.89, 16.26], [1.619, 7.04, 21.708], [4.616, 5.381, 16.43], [10.368, 5.925, 22.001], [5.12, 3.259, 23.099], [7.019, 9.052, 18.652], [1.911, 3.282, 16.151], [1.728, 1.77, 13.328], [3.652, 9.309, 15.325], [3.072, 2.379, 12.328], [7.822, 1.003, 15.273], [3.673, 3.6, 16.07], [4.885, 4.805, 18.366], [6.237, 4.673, 15.534], [5.667, 6.989, 17.458], [1.665, 3.799, 14.245], [5.05, 6.603, 19.233], [9.707, 7.082, 14.84], [6.882, 0.659, 19.944], [2.714, 7.745, 15.144], [9.068, 1.326, 16.525], [1.428, 0.208, 12.409], [3.364, 0.36, 19.944], [6.697, 1.666, 13.931], [6.427, 5.209, 13.6], [7.756, 7.121, 13.566], [10.403, 0.567, 19.924], [4.3, 8.392, 19.276], [1.694, 9.827, 18.416]]}, "run_times": ["melt and quench of 2 cells with the learned potential PET-MAD, 64 runs (168 atoms): 2,931 to 5,860 s each on 4 vCPUs (AMD EPYC).", "r²SCAN relaxation, 128 runs (168 atoms): 215 to 11,271 s each on 16 vCPUs (AMD EPYC, Intel Xeon).", "HSE06 single point, 4 runs (168 atoms): 455 to 694 s each on 16 vCPUs (AMD EPYC)."]}